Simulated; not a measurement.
{"material": "Ru(0001) on TiO₂-ended SrTiO₃(001) (cubic perovskite structure)", "family": "metal films on oxides and halides", "design": {"metal": "Ru(0001)", "substrate": "SrTiO3(001):TiO2"}, "interface": "Ru(0001) on TiO₂-ended SrTiO₃(001) (cubic perovskite structure)", "metal_structure": "hcp", "model": "A clean film on a clean face, at 0 K. It is strained to a common cell with at least six of its atoms to a layer, and never to a smaller one or a multiple of that, even where the two lattices match, so it usually meets the face at many different sites. The work of adhesion is the work to part them, or twice the metal's surface energy if that is less. The contact angle follows from it by the Young–Dupré equation.", "method": "r²SCAN+rVV10 with PAW at 450 eV, in the DFT code. The learned potential PET-MAD searched for the face's reconstruction and the film's placing, and DFT relaxed the lowest that it found, with the ceramic's lower half held and the film's outer layers rigid. There is no dipole correction. Each material's crystal and surface energy, and an insulator's band edges, were calculated once beforehand, and aren't among this design's timed runs.", "check_against_measurements": {"summary": "The work of adhesion was compared with published wetting, mostly read at second hand (Harding 1970, Ogino 1973, Li 1992, Gladkikh 2015, and others). Nearly all is of liquid drops, whose works were divided by 0.78, the median ratio of the liquids' measured tensions to the calculated surface energies. On 46 pairs, changes were 0.73 J/m² off, against 0.84 for predicting none, but changes of substrate alone were no better than predicting none, and Fe, Co and Ni on silica came out about 1 J/m² too low. So the least change is supported only for a change of metal. A single contact angle, fitted to all pairs, does better, at 0.60. Pairs that reacted in the laboratory were left out, though some are allowed here, such as Ti on MgO. The angle was not scored, and the height and the barrier are unchecked. Three pairs that were found later, on Y₂O₃ and BaTiO₃, were missed by 0.4 to 0.6 J/m², and leave those figures nearly as they are. Only 16 of the listed crystals were compared, so the rest are unchecked, as are films of Sb, Bi and compounds.", "properties": {"work of adhesion": {"bar": "missed, with an error in a change of 0.73 J/m² where at most 0.45 was allowed, and 73% of signs right where 80% were needed", "least_change_taken_as_resolved": "0.8 J/m²"}}, "failed": {"a work of adhesion's change between two substrates": "an error in a change of 0.68 J/m², against a bar of 0.45 and 0.60 for predicting no change"}}, "warnings": ["A barrier below about 1 eV may be no barrier at all, since r²SCAN's Fermi level stops near its own conduction edge, which lies up to 0.8 eV below HSE06's.", "There is no Hubbard U, and no spin unless the metal is a magnet, so electrons that pass to the oxide's cations are poorly described."], "work_of_adhesion_J_per_m2": 1.93, "work_to_part_J_per_m2": 1.93, "work_to_part_before_sides_relax_J_per_m2": 2.56, "work_to_part_by_PET_MAD_J_per_m2": 1.27, "contact_angle_degrees": 114, "metal_surface_energy_J_per_m2": 3.24, "ceramic_surface_energy_mean_of_both_faces_J_per_m2": 1.43, "first_layer_above_highest_ceramic_atom_angstrom": 2.04, "first_layer_to_nearest_ceramic_atom": {"Ru–Sr": {"least_angstrom": 4.25, "mean_angstrom": 4.45}, "Ru–O": {"least_angstrom": 2.14, "mean_angstrom": 2.31}, "Ru–Ti": {"least_angstrom": 2.43, "mean_angstrom": 2.74}}, "area_angstrom2": 75.9, "film_principal_strains": [0.0223, -0.0163], "angle_as_laid_between_film_shortest_in_plane_bond_and_face_shortest_repeat_degrees": 14.0, "k_mesh": [5, 2, 1], "electron_barrier_with_HSE06_edges_eV": 0.35, "ceramic_HSE06_gap_on_its_mesh_eV": 3.36, "barrier_range_over_the_middle_atoms_eV": 0.28, "barrier_definition": "The bulk's HSE06 conduction edge, lined up on the electrostatic potential at the slab's middle atoms, less the slab's r²SCAN+rVV10 Fermi level. The range is the span of those atoms' line-ups. That span is between single sites of a thin, relaxed slab, and isn't the mean's error. In 101 test designs the innermost atoms alone moved the mean by at most about 0.25 eV.", "bulk_HSE06_and_r2SCAN_edges_seconds_on_16_CPUs": 19, "structure_relaxed_by_PET_MAD": {"cell_angstrom": [[3.897, 3.897, 0.0], [-11.691, 7.794, 0.0], [0.0, 0.0, 29.381]], "elements": ["Sr", "Sr", "Sr", "Sr", "Sr", "O", "O", "O", "O", "O", "Ti", "Ti", "Ti", "Ti", "Ti", "O", "O", "O", "O", "O", "O", "O", "O", "O", "O", "Sr", "Sr", "Sr", "Sr", "Sr", "O", "O", "O", "O", "O", "Ti", "Ti", "Ti", "Ti", "Ti", "O", "O", "O", "O", "O", "O", "O", "O", "O", "O", "Sr", "Sr", "Sr", "Sr", "Sr", "O", "O", "O", "O", "O", "Ti", "Ti", "Ti", "Ti", "Ti", "O", "O", "O", "O", "O", "O", "O", "O", "O", "O", "Ru", "Ru", "Ru", "Ru", "Ru", "Ru", "Ru", "Ru", "Ru", "Ru", "Ru", "Ru", "Ru", "Ru", "Ru", "Ru", "Ru", "Ru", "Ru", "Ru", "Ru", "Ru", "Ru", "Ru", "Ru", "Ru", "Ru", "Ru", "Ru", "Ru", "Ru", "Ru", "Ru", "Ru", "Ru", "Ru", "Ru", "Ru", "Ru", "Ru", "Ru", "Ru", "Ru", "Ru", "Ru", "Ru", "Ru", "Ru"], "positions_angstrom": [[-7.793, 7.795, 5.688], [-3.896, 3.898, 5.688], [-3.896, 7.795, 5.688], [-11.69, 7.795, 5.688], [0.001, 3.898, 5.688], [-5.846, 9.743, 5.5], [-1.949, 5.846, 5.5], [-5.846, 5.846, 5.5], [1.948, 1.948, 5.5], [-1.949, 1.948, 5.5], [-5.844, 9.743, 7.4], [-1.947, 5.846, 7.4], [-5.844, 5.846, 7.4], [-9.741, 9.743, 7.4], [-1.947, 1.949, 7.4], [-7.794, 9.743, 7.446], [-3.897, 5.846, 7.446], [-7.794, 5.846, 7.446], [0.0, 1.949, 7.446], [0.0, 5.846, 7.446], [-5.844, 7.794, 7.447], [-1.947, 3.897, 7.447], [-5.844, 3.897, 7.447], [-9.741, 7.794, 7.447], [1.95, 3.897, 7.447], [-7.794, 7.794, 9.417], [-3.897, 3.897, 9.417], [-3.897, 7.794, 9.417], [0.0, 0.0, 9.417], [0.0, 3.897, 9.417], [-5.846, 9.743, 9.417], [-1.949, 5.846, 9.417], [-5.846, 5.846, 9.417], [1.948, 1.948, 9.417], [-1.949, 1.948, 9.417], [-5.859, 9.721, 11.334], [-1.952, 5.839, 11.33], [-5.86, 5.832, 11.344], [1.962, 1.94, 11.311], [-1.952, 1.942, 11.313], [-7.786, 9.738, 11.353], [-3.901, 5.875, 11.437], [-7.795, 5.833, 11.392], [0.011, 1.986, 11.362], [0.004, 5.83, 11.356], [-5.85, 7.789, 11.422], [-1.972, 3.91, 11.37], [-5.826, 3.905, 11.39], [-9.743, 7.8, 11.374], [1.986, 3.91, 11.353], [-7.824, 7.718, 13.331], [-3.891, 3.881, 13.288], [-3.89, 7.776, 13.359], [-7.762, 11.73, 13.228], [0.021, 3.882, 13.222], [-5.872, 9.786, 13.358], [-1.88, 5.862, 13.357], [-5.934, 5.802, 13.428], [1.968, 1.987, 13.318], [-1.941, 1.959, 13.316], [-5.966, 9.724, 15.276], [-1.838, 5.764, 15.271], [-5.822, 5.742, 15.366], [-9.712, 9.832, 15.223], [-1.893, 1.901, 15.234], [-7.804, 10.322, 15.317], [-3.888, 5.559, 15.31], [-7.974, 5.77, 15.469], [-0.01, 1.669, 15.304], [0.13, 6.248, 15.369], [-6.208, 7.824, 15.357], [-1.462, 3.93, 15.312], [-6.038, 3.816, 15.436], [-9.46, 7.991, 15.395], [1.553, 3.933, 15.305], [-2.344, 9.421, 17.778], [-0.424, 11.358, 17.653], [-2.908, 11.975, 17.483], [-4.764, 10.03, 17.523], [-5.619, 12.447, 17.461], [-3.723, 14.53, 17.423], [-8.095, 13.32, 17.42], [-6.276, 15.34, 17.427], [-8.951, 15.819, 17.422], [-10.974, 14.002, 17.446], [-11.455, 16.67, 17.459], [-9.559, 18.627, 17.542], [-1.906, 10.966, 19.672], [-3.898, 8.948, 19.704], [-2.563, 13.536, 19.544], [-4.483, 11.58, 19.595], [-5.187, 14.14, 19.518], [-7.134, 12.183, 19.54], [-7.751, 14.815, 19.526], [-9.698, 12.884, 19.527], [-8.437, 17.372, 19.566], [-10.363, 15.451, 19.532], [-10.986, 18.043, 19.615], [-12.882, 16.098, 19.683], [-2.355, 9.408, 21.753], [-0.406, 11.356, 21.753], [-3.004, 12.006, 21.753], [-4.953, 10.057, 21.753], [-5.602, 12.656, 21.753], [-3.654, 14.604, 21.753], [-8.2, 13.305, 21.753], [-6.252, 15.254, 21.753], [-8.85, 15.903, 21.753], [-10.799, 13.954, 21.753], [-11.448, 16.552, 21.753], [-9.5, 18.501, 21.753], [-1.922, 10.923, 23.881], [-3.87, 8.975, 23.881], [-2.572, 13.522, 23.881], [-4.52, 11.573, 23.881], [-5.17, 14.171, 23.881], [-7.118, 12.222, 23.881], [-7.768, 14.82, 23.881], [-9.716, 12.872, 23.881], [-8.417, 17.418, 23.881], [-10.366, 15.47, 23.881], [-11.015, 18.068, 23.881], [-12.964, 16.119, 23.881]]}, "structure_relaxed_by_DFT": {"cell_angstrom": [[3.897, 3.897, 0.0], [-11.691, 7.794, 0.0], [0.0, 0.0, 29.381]], "elements": ["Sr", "Sr", "Sr", "Sr", "Sr", "O", "O", "O", "O", "O", "Ti", "Ti", "Ti", "Ti", "Ti", "O", "O", "O", "O", "O", "O", "O", "O", "O", "O", "Sr", "Sr", "Sr", "Sr", "Sr", "O", "O", "O", "O", "O", "Ti", "Ti", "Ti", "Ti", "Ti", "O", "O", "O", "O", "O", "O", "O", "O", "O", "O", "Sr", "Sr", "Sr", "Sr", "Sr", "O", "O", "O", "O", "O", "Ti", "Ti", "Ti", "Ti", "Ti", "O", "O", "O", "O", "O", "O", "O", "O", "O", "O", "Ru", "Ru", "Ru", "Ru", "Ru", "Ru", "Ru", "Ru", "Ru", "Ru", "Ru", "Ru", "Ru", "Ru", "Ru", "Ru", "Ru", "Ru", "Ru", "Ru", "Ru", "Ru", "Ru", "Ru", "Ru", "Ru", "Ru", "Ru", "Ru", "Ru", "Ru", "Ru", "Ru", "Ru", "Ru", "Ru", "Ru", "Ru", "Ru", "Ru", "Ru", "Ru", "Ru", "Ru", "Ru", "Ru", "Ru", "Ru"], "positions_angstrom": [[-7.793, 7.795, 5.688], [-3.896, 3.898, 5.688], [-3.896, 7.795, 5.688], [-11.69, 7.795, 5.688], [0.001, 3.898, 5.688], [-5.846, 9.743, 5.5], [-1.949, 5.846, 5.5], [-5.846, 5.846, 5.5], [1.948, 1.948, 5.5], [-1.949, 1.948, 5.5], [-5.844, 9.743, 7.4], [-1.947, 5.846, 7.4], [-5.844, 5.846, 7.4], [-9.741, 9.743, 7.4], [-1.947, 1.949, 7.4], [-7.794, 9.743, 7.446], [-3.897, 5.846, 7.446], [-7.794, 5.846, 7.446], [0.0, 1.949, 7.446], [0.0, 5.846, 7.446], [-5.844, 7.794, 7.447], [-1.947, 3.897, 7.447], [-5.844, 3.897, 7.447], [-9.741, 7.794, 7.447], [1.95, 3.897, 7.447], [-7.794, 7.794, 9.417], [-3.897, 3.897, 9.417], [-3.897, 7.794, 9.417], [0.0, 0.0, 9.417], [0.0, 3.897, 9.417], [-5.846, 9.743, 9.417], [-1.949, 5.846, 9.417], [-5.846, 5.846, 9.417], [1.948, 1.948, 9.417], [-1.949, 1.948, 9.417], [-5.842, 9.736, 11.335], [-1.948, 5.855, 11.332], [-5.846, 5.845, 11.352], [1.967, 1.952, 11.318], [-1.944, 1.957, 11.318], [-7.791, 9.72, 11.355], [-3.9, 5.872, 11.42], [-7.798, 5.849, 11.367], [0.008, 2.001, 11.352], [0.0, 5.818, 11.352], [-5.843, 7.793, 11.417], [-1.985, 3.906, 11.367], [-5.828, 3.901, 11.359], [-9.766, 7.799, 11.36], [1.996, 3.909, 11.346], [-7.811, 7.766, 13.323], [-3.893, 3.898, 13.299], [-3.881, 7.808, 13.372], [-7.769, 11.735, 13.233], [0.023, 3.902, 13.228], [-5.852, 9.798, 13.331], [-1.892, 5.874, 13.332], [-5.93, 5.772, 13.372], [1.956, 1.98, 13.304], [-1.937, 1.949, 13.303], [-5.928, 9.793, 15.244], [-1.85, 5.791, 15.242], [-5.828, 5.831, 15.324], [-9.733, 9.83, 15.213], [-1.897, 1.929, 15.216], [-7.802, 10.245, 15.277], [-3.894, 5.577, 15.306], [-7.927, 5.79, 15.413], [-0.012, 1.658, 15.282], [0.112, 6.203, 15.33], [-6.11, 7.824, 15.314], [-1.508, 3.918, 15.27], [-6.03, 3.811, 15.434], [-9.479, 7.952, 15.342], [1.576, 3.921, 15.284], [-2.364, 9.35, 17.683], [-0.422, 11.325, 17.588], [-2.941, 11.931, 17.452], [-4.787, 10.004, 17.499], [-5.627, 12.434, 17.429], [-3.716, 14.504, 17.407], [-8.116, 13.286, 17.395], [-6.282, 15.302, 17.408], [-8.958, 15.801, 17.394], [-10.964, 13.962, 17.433], [-11.476, 16.616, 17.43], [-9.566, 18.573, 17.512], [-1.935, 10.886, 19.585], [-3.886, 8.91, 19.641], [-2.578, 13.485, 19.512], [-4.502, 11.541, 19.544], [-5.189, 14.11, 19.492], [-7.138, 12.144, 19.491], [-7.758, 14.776, 19.475], [-9.708, 12.838, 19.502], [-8.442, 17.338, 19.532], [-10.371, 15.407, 19.492], [-11.004, 18.002, 19.548], [-12.923, 16.065, 19.623], [-2.366, 9.364, 21.661], [-0.418, 11.313, 21.661], [-3.016, 11.962, 21.661], [-4.964, 10.014, 21.661], [-5.614, 12.612, 21.661], [-3.665, 14.56, 21.661], [-8.212, 13.261, 21.661], [-6.263, 15.21, 21.661], [-8.861, 15.859, 21.661], [-10.81, 13.911, 21.661], [-11.459, 16.509, 21.661], [-9.511, 18.457, 21.661], [-1.933, 10.88, 23.789], [-3.882, 8.931, 23.789], [-2.583, 13.478, 23.789], [-4.531, 11.529, 23.789], [-5.181, 14.127, 23.789], [-7.129, 12.179, 23.789], [-7.779, 14.777, 23.789], [-9.727, 12.828, 23.789], [-8.428, 17.375, 23.789], [-10.377, 15.426, 23.789], [-11.026, 18.024, 23.789], [-12.975, 16.076, 23.789]]}, "run_times": ["search of a film's placings with PET-MAD (123 atoms): 141 s on 16 vCPUs (AMD EPYC).", "r²SCAN+rVV10 relaxation of a slab, 5 runs (48 to 123 atoms): 101 to 515 s each on 16 vCPUs (AMD EPYC, Intel Xeon).", "r²SCAN+rVV10 levels of a slab (123 atoms): 139 s on 16 vCPUs (AMD EPYC)."]}